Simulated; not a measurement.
{"formula": "C7H6N2O5", "space_group": "Cc", "property": "orbital make-up of the electronic states", "method": {"name": "r²SCAN+rVV10, with Löwdin's projections of the states", "program": "our DFT code", "known_error": "In our tests on 61 crystals, our DFT code and VASP agreed within 0.05 eV on a centre and 1 point on a share nine times in ten, but another choice of orbitals often changes a share by 10 to 60% of itself, and typically moves a centre by 0.1 eV, or by 0.3 for an early metal's d and 0.7 for a metal's p."}, "notes": ["Our DFT code projects the states on free atoms' orbitals, made orthogonal by Löwdin's method, and our own script averages over energy, so counts and shares are approximate.", "A shell's centre is the mean energy of the middle 80% of its filled states, over all its element's atoms, and its marks are the means around their 10% and 90% points. Its count includes its share of the bonds, so a formally empty shell has one too.", "Energies are from the valence-band top, and states are counted down to −12 eV. A shell may have gaps between its marks, so its centre is a mean and needn't be a level. Weight in a distant band can pull a mark far out, and the centre too.", "The shares of the highest filled and the lowest empty state are means over any states that are degenerate with them. Those within 0.3 eV can differ, since a flatter band nearby can outweigh that state.", "The rest of the states lies in shells that aren't named, such as most elements' outer s, or in no orbital, as between the atoms.", "The remaining notes are on the crystal's structure and ground state.", "In a crystal of molecules, the gap in r²SCAN+rVV10 was typically 35 to 45% narrower than by G₀W₀ in our tests."], "caution": "Some of these results are doubtful; see the notes after them.", "values": {"filled_shells": {"C 2p": {"electrons_per_atom": 2.7, "centre_eV": -4.65, "lower_mark_eV": -9.4, "upper_mark_eV": -0.7}, "H 1s": {"electrons_per_atom": 0.7, "centre_eV": -5.22, "lower_mark_eV": -10.5, "upper_mark_eV": -2.1}, "O 2p": {"electrons_per_atom": 4.3, "centre_eV": -3.35, "lower_mark_eV": -8.0, "upper_mark_eV": -0.7}, "N 2p": {"electrons_per_atom": 1.9, "centre_eV": -7.56, "lower_mark_eV": -9.0, "upper_mark_eV": -6.2}}, "shares_within_0.3_eV_of_the_valence_band_top_percent": {"C 2p": 55, "O 2p": 39, "H 1s": 4, "the rest": 2}, "shares_within_0.3_eV_of_the_conduction_band_bottom_percent": {"O 2p": 43, "N 2p": 27, "C 2p": 26, "the rest": 3}, "shares_of_the_highest_filled_state_percent": {"C 2p": 56, "O 2p": 39, "H 1s": 4, "the rest": 2}, "shares_of_the_lowest_empty_state_percent": {"O 2p": 42, "C 2p": 29, "N 2p": 26, "the rest": 2}}, "structure": {"cell": {"a": 3.552, "b": 14.703, "c": 14.578, "beta": 92.3}, "sites": [["C", "4a", 0, 0.0228, 0], ["C", "4a", 0.0593, 0.0662, 0.4725], ["C", "4a", 0.0934, 0.0479, 0.0894], ["C", "4a", 0.1977, 0.1284, 0.5367], ["C", "4a", 0.2464, 0.0148, 0.6522], ["C", "4a", 0.2724, 0.1984, 0.7638], ["C", "4a", 0.2968, 0.1069, 0.6282], ["H", "4a", 0.1163, 0.2607, 0.7484], ["H", "4a", 0.0589, 0.1173, 0.1118], ["H", "4a", 0.0826, 0.1456, 0.786], ["H", "4a", 0.3827, 0.4275, 0.4522], ["H", "4a", 0.4936, 0.2106, 0.8159], ["H", "4a", 0.4911, 0.4116, 0.903], ["O", "4a", 0.091, 0.2817, 0.5535], ["O", "4a", 0.0876, 0.4751, 0.2904], ["O", "4a", 0.2724, 0.0983, 0.2613], ["O", "4a", 0.4036, 0.2368, 0.437], ["O", "4a", 0.4548, 0.1717, 0.6808], ["N", "4a", 0.2355, 0.2229, 0.5074], ["N", "4a", 0.3749, 0.0215, 0.241]], "relaxed_in": "r²SCAN+rVV10", "starting_structure": "a measured one from the Crystallography Open Database"}, "ground_state": {"method": "r²SCAN+rVV10", "program": "our DFT code", "energy_above_hull_meV_per_atom": 578, "magnetic_order": "none"}, "notes_on_the_results": {"notes": ["What a shell has below the lowest energy that is counted, as in the 2s bands of N, O and F, is left out, so its count can be short. That limit may run through a band here, so the marks and centres of H 1s may depend on it.", "The remaining notes are on the crystal's structure and ground state.", "Its volume ends 9% smaller and its cell's a ends 8% shorter than in the measured structure from which it began. The calculation leaves out thermal and zero-point expansion."]}, "run_times": {"this_property": ["Our DFT code, r²SCAN+rVV10 single point with density of states (40 atoms, 147 k-points, 1,024-point k-mesh for the density of states): 3.4 min on 16 vCPUs (AMD EPYC)."]}}